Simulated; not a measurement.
{"series": "A free film of monoclinic (P2₁/c) ZrO2 with (-111) faces, 5 layers of cations thick, at its crystal's own lattice, with n × (HCl taken up) on each face of the cell", "what_changes": "the number n", "about": "These values are gathered from the members' own records, and the series may have further members that aren't given here. A pair of members is compared in the methods that have both. The methods disagree on it if two put it in opposite orders, each by more than any stated margin, and it's otherwise too close to tell if one is within that margin. Signs are counted likewise. A percentage is null where the mean size is within the margin. Agreement between methods doesn't show that they're right.", "quantities": [{"quantity": "the mean surface energy of its two faces, against free HCl at 0 K, in J/m²", "methods_and_checks": ["Single points, in VASP unless another code is named, on r²SCAN+rVV10 structures that the learned potential PET-MAD searched, at 0 K with static nuclei. One-shot HSE06 is HSE06's energy and levels on r²SCAN+rVV10's orbitals, without self-consistency. It hasn't been checked against measurements. A search with twice the effort, from another seed, found a lower form, by over 0.02 J/m², in 3 of 34 films with an ending or moved ions that keep their phase. The largest gain was 0.09 J/m², or 8% of their mean surface energy. The records give the forms so found, but a film with no such start may have missed as much."], "members": [{"member": "n = 1", "r²SCAN+rVV10": 0.584, "r²SCAN": 0.442, "PBEsol": 0.423, "LDA": 0.499, "one-shot HSE06": 0.407}, {"member": "n = 3", "r²SCAN+rVV10": -0.269, "r²SCAN": -0.28, "PBEsol": -0.344, "LDA": -0.557, "one-shot HSE06": -0.251}], "agreement": {"margin": 0.02, "all methods": {"on_each_member's_sign": {"agree": 2, "disagree": 0}, "on_each_pair's_order": {"agree": 1, "disagree": 0}}, "r²SCAN against r²SCAN+rVV10": {"on_each_member's_sign": {"agree": 2, "disagree": 0}, "on_each_pair's_order": {"agree": 1, "disagree": 0}, "mean_difference": -0.0765, "mean_absolute_difference_as_percent_of_the_mean_size": 17.9, "mean_absolute_difference_in_changes_between_members_as_percent_of_their_mean_size": 15.4}, "PBEsol against r²SCAN+rVV10": {"on_each_member's_sign": {"agree": 2, "disagree": 0}, "on_each_pair's_order": {"agree": 1, "disagree": 0}, "mean_difference": -0.118, "mean_absolute_difference_as_percent_of_the_mean_size": 27.7, "mean_absolute_difference_in_changes_between_members_as_percent_of_their_mean_size": 10.1}, "LDA against r²SCAN+rVV10": {"on_each_member's_sign": {"agree": 2, "disagree": 0}, "on_each_pair's_order": {"agree": 1, "disagree": 0}, "mean_difference": -0.186, "mean_absolute_difference_as_percent_of_the_mean_size": 43.7, "mean_absolute_difference_in_changes_between_members_as_percent_of_their_mean_size": 23.8}, "one-shot HSE06 against r²SCAN+rVV10": {"on_each_member's_sign": {"agree": 2, "disagree": 0}, "on_each_pair's_order": {"agree": 1, "disagree": 0}, "mean_difference": -0.0795, "mean_absolute_difference_as_percent_of_the_mean_size": 22.9, "mean_absolute_difference_in_changes_between_members_as_percent_of_their_mean_size": 22.9}}}, {"quantity": "the film's energy over the compound's usual crystal, against free HCl at 0 K, in meV per cation", "methods_and_checks": ["Single points, in VASP unless another code is named, on r²SCAN+rVV10 structures that the learned potential PET-MAD searched, at 0 K with static nuclei. One-shot HSE06 is HSE06's energy and levels on r²SCAN+rVV10's orbitals, without self-consistency. It hasn't been checked against measurements. A search with twice the effort, from another seed, found a lower form, by over 0.02 J/m², in 3 of 34 films with an ending or moved ions that keep their phase. The largest gain was 0.09 J/m², or 8% of their mean surface energy. The records give the forms so found, but a film with no such start may have missed as much."], "members": [{"member": "n = 1", "r²SCAN+rVV10": 161.8, "r²SCAN": 122.5, "PBEsol": 117.1, "LDA": 138.1, "one-shot HSE06": 112.8}, {"member": "n = 3", "r²SCAN+rVV10": -74.5, "r²SCAN": -77.5, "PBEsol": -95.4, "LDA": -154.2, "one-shot HSE06": -69.5}], "agreement": {"margin": 3.0, "all methods": {"on_each_member's_sign": {"agree": 2, "disagree": 0}, "on_each_pair's_order": {"agree": 1, "disagree": 0}}, "r²SCAN against r²SCAN+rVV10": {"on_each_member's_sign": {"agree": 2, "disagree": 0}, "on_each_pair's_order": {"agree": 1, "disagree": 0}, "mean_difference": -21.2, "mean_absolute_difference_as_percent_of_the_mean_size": 17.9, "mean_absolute_difference_in_changes_between_members_as_percent_of_their_mean_size": 15.4}, "PBEsol against r²SCAN+rVV10": {"on_each_member's_sign": {"agree": 2, "disagree": 0}, "on_each_pair's_order": {"agree": 1, "disagree": 0}, "mean_difference": -32.8, "mean_absolute_difference_as_percent_of_the_mean_size": 27.8, "mean_absolute_difference_in_changes_between_members_as_percent_of_their_mean_size": 10.1}, "LDA against r²SCAN+rVV10": {"on_each_member's_sign": {"agree": 2, "disagree": 0}, "on_each_pair's_order": {"agree": 1, "disagree": 0}, "mean_difference": -51.7, "mean_absolute_difference_as_percent_of_the_mean_size": 43.8, "mean_absolute_difference_in_changes_between_members_as_percent_of_their_mean_size": 23.7}, "one-shot HSE06 against r²SCAN+rVV10": {"on_each_member's_sign": {"agree": 2, "disagree": 0}, "on_each_pair's_order": {"agree": 1, "disagree": 0}, "mean_difference": -22.0, "mean_absolute_difference_as_percent_of_the_mean_size": 22.9, "mean_absolute_difference_in_changes_between_members_as_percent_of_their_mean_size": 22.9}}}, {"quantity": "the film's gap, in eV", "methods_and_checks": ["Single points, in VASP unless another code is named, on r²SCAN+rVV10 structures that the learned potential PET-MAD searched, at 0 K with static nuclei. One-shot HSE06 is HSE06's energy and levels on r²SCAN+rVV10's orbitals, without self-consistency. The crystals' ionisation energies in HSE06, one-shot or self-consistent, against 9 from photoemission on oxides and GaN: 7% off on average (our mark is 10%), and 3 are too large in size; the changes between them are 71% off (mark 50%), and 24 of 27 go the right way. This missed our marks. A search with twice the effort, from another seed, found a lower form, by over 0.02 J/m², in 3 of 34 films with an ending or moved ions that keep their phase. The largest gain was 0.09 J/m², or 8% of their mean surface energy. The records give the forms so found, but a film with no such start may have missed as much. With hydrogen on the faces, the levels depend on which of several nearly tied arrangements is lowest. In 33 of our first 94 watered films with several forms, those within 0.1 eV of each other differed by over 0.5 eV in the vacuum's step, and by up to 1.9 eV, or 30% of an ionisation energy. One-shot gaps are wider than self-consistent ones by 10% in TiO2, 32% in CeO2, and within 5% of them in our other compounds that had both."], "members": [{"member": "n = 1", "r²SCAN+rVV10": 4.09, "one-shot HSE06": 5.23}, {"member": "n = 3", "r²SCAN+rVV10": 3.54, "one-shot HSE06": 4.64}], "agreement": {"margin": 0.05, "one-shot HSE06 against r²SCAN+rVV10": {"on_each_member's_sign": {"agree": 2, "disagree": 0}, "on_each_pair's_order": {"agree": 1, "disagree": 0}, "mean_difference": 1.12, "mean_absolute_difference_as_percent_of_the_mean_size": 29.4, "mean_absolute_difference_in_changes_between_members_as_percent_of_their_mean_size": 7.3}}}, {"quantity": "the crystal's ionisation energy through the film's faces, as their mean, in eV", "methods_and_checks": ["Single points, in VASP unless another code is named, on r²SCAN+rVV10 structures that the learned potential PET-MAD searched, at 0 K with static nuclei. One-shot HSE06 is HSE06's energy and levels on r²SCAN+rVV10's orbitals, without self-consistency. The crystals' ionisation energies in HSE06, one-shot or self-consistent, against 9 from photoemission on oxides and GaN: 7% off on average (our mark is 10%), and 3 are too large in size; the changes between them are 71% off (mark 50%), and 24 of 27 go the right way. This missed our marks. A search with twice the effort, from another seed, found a lower form, by over 0.02 J/m², in 3 of 34 films with an ending or moved ions that keep their phase. The largest gain was 0.09 J/m², or 8% of their mean surface energy. The records give the forms so found, but a film with no such start may have missed as much. With hydrogen on the faces, the levels depend on which of several nearly tied arrangements is lowest. In 33 of our first 94 watered films with several forms, those within 0.1 eV of each other differed by over 0.5 eV in the vacuum's step, and by up to 1.9 eV, or 30% of an ionisation energy. One-shot gaps are wider than self-consistent ones by 10% in TiO2, 32% in CeO2, and within 5% of them in our other compounds that had both."], "members": [{"member": "n = 1", "r²SCAN+rVV10": 7.35, "one-shot HSE06": 8.08}, {"member": "n = 3", "r²SCAN+rVV10": 8.77, "one-shot HSE06": 9.5}], "agreement": {"margin": 0.05, "one-shot HSE06 against r²SCAN+rVV10": {"on_each_member's_sign": {"agree": 2, "disagree": 0}, "on_each_pair's_order": {"agree": 1, "disagree": 0}, "mean_difference": 0.73, "mean_absolute_difference_as_percent_of_the_mean_size": 9.1, "mean_absolute_difference_in_changes_between_members_as_percent_of_their_mean_size": 0.0}}}, {"quantity": "the energy of the change from the bare film, against free HCl at 0 K, in eV for each (HCl taken up)", "methods_and_checks": ["Single points, in VASP unless another code is named, on r²SCAN+rVV10 structures that the learned potential PET-MAD searched, at 0 K with static nuclei. One-shot HSE06 is HSE06's energy and levels on r²SCAN+rVV10's orbitals, without self-consistency. It hasn't been checked against measurements. A search with twice the effort, from another seed, found a lower form, by over 0.02 J/m², in 3 of 34 films with an ending or moved ions that keep their phase. The largest gain was 0.09 J/m², or 8% of their mean surface energy. The records give the forms so found, but a film with no such start may have missed as much."], "members": [{"member": "n = 1", "r²SCAN+rVV10": -2.156, "r²SCAN": -1.933, "PBEsol": -1.826, "LDA": -2.202, "one-shot HSE06": -1.763}, {"member": "n = 3", "r²SCAN+rVV10": -1.506, "r²SCAN": -1.311, "PBEsol": -1.317, "LDA": -1.709, "one-shot HSE06": -1.195}], "agreement": {"margin": 0.03, "all methods": {"on_each_member's_sign": {"agree": 2, "disagree": 0}, "on_each_pair's_order": {"agree": 1, "disagree": 0}}, "r²SCAN against r²SCAN+rVV10": {"on_each_member's_sign": {"agree": 2, "disagree": 0}, "on_each_pair's_order": {"agree": 1, "disagree": 0}, "mean_difference": 0.209, "mean_absolute_difference_as_percent_of_the_mean_size": 11.4, "mean_absolute_difference_in_changes_between_members_as_percent_of_their_mean_size": 4.3}, "PBEsol against r²SCAN+rVV10": {"on_each_member's_sign": {"agree": 2, "disagree": 0}, "on_each_pair's_order": {"agree": 1, "disagree": 0}, "mean_difference": 0.26, "mean_absolute_difference_as_percent_of_the_mean_size": 14.2, "mean_absolute_difference_in_changes_between_members_as_percent_of_their_mean_size": 21.7}, "LDA against r²SCAN+rVV10": {"on_each_member's_sign": {"agree": 2, "disagree": 0}, "on_each_pair's_order": {"agree": 1, "disagree": 0}, "mean_difference": -0.124, "mean_absolute_difference_as_percent_of_the_mean_size": 6.8, "mean_absolute_difference_in_changes_between_members_as_percent_of_their_mean_size": 24.2}, "one-shot HSE06 against r²SCAN+rVV10": {"on_each_member's_sign": {"agree": 2, "disagree": 0}, "on_each_pair's_order": {"agree": 1, "disagree": 0}, "mean_difference": 0.352, "mean_absolute_difference_as_percent_of_the_mean_size": 19.2, "mean_absolute_difference_in_changes_between_members_as_percent_of_their_mean_size": 12.6}}}, {"quantity": "the mean surface stress, in N/m", "methods_and_checks": ["Single points, in VASP unless another code is named, on r²SCAN+rVV10 structures that the learned potential PET-MAD searched, at 0 K with static nuclei. One-shot HSE06 is HSE06's energy and levels on r²SCAN+rVV10's orbitals, without self-consistency. It hasn't been checked against measurements. A search with twice the effort, from another seed, found a lower form, by over 0.02 J/m², in 3 of 34 films with an ending or moved ions that keep their phase. The largest gain was 0.09 J/m², or 8% of their mean surface energy. The records give the forms so found, but a film with no such start may have missed as much."], "members": [{"member": "n = 1", "r²SCAN+rVV10": 2.35}, {"member": "n = 3", "r²SCAN+rVV10": -2.65}]}]}